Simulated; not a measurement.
{"formula": "GeSi", "space_group": "F-43m", "property": "point defect", "of": {"defect": "interstitial Ge"}, "method": {"name": "r²SCAN supercell at one k-point, searched from several starting structures in PBEsol, corrected for its size, and set against HSE06's band edges", "program": "VASP 6.6.1, with our DFT code for the band edges and the permittivity, and pydefect 0.10.1 for the correction", "known_error": "This sort of defect wasn't checked systematically, but donors' levels deeper than 0.1 eV were 0.4 eV from measured ones on average, and anion vacancies' 0.6 eV; formation energies were 0.5 eV off for Schottky and Frenkel pairs, nearly all in halides, and a like calculation of neutral oxygen vacancies was 0.8 eV off."}, "caution": "Some of these results are doubtful; see the notes after them.", "values": {"host_band_gap_eV": 1.1, "stable_charges": [2, 0], "transition_levels": [{"charges": "+2/0", "above_valence_band_eV": 0.41, "below_conduction_band_eV": 0.69}], "formation_energy_with_fermi_level_at_valence_band_top_eV": {"+2": 3.01, "+1": 3.56, "0": 3.83, "-1": 5.2, "-2": 6.63}, "formation_energy_with_fermi_level_in_mid_gap_eV": 3.83, "growth_for_these_energies": {"favours_the_defect": "most", "chemical_potentials_from_elements_at_0_K_eV": {"Ge": 0.0}, "in_equilibrium_with": ["the phases into which the crystal would decompose, in its place", "elemental Ge"]}, "capture_of_a_carrier": {"charge_before": 1, "captures": "hole", "zero_phonon_line_eV": 0.55, "relaxation_energy_eV": 0.1, "mean_phonon_energy_meV": null, "huang_rhys_factor": null, "classical_barrier_to_nonradiative_capture_eV": null, "emission_peak_if_radiative_eV": 0.45, "emission_width_at_300_K_eV": 0.17}}, "structure": {"cell": {"a": 5.545}, "sites": [["Ge", "4a", 0, 0, 0], ["Si", "4c", 0.25, 0.25, 0.25]], "relaxed_in": "r²SCAN", "starting_structure": "a calculated one from the Materials Project"}, "ground_state": {"method": "r²SCAN", "program": "our DFT code", "energy_above_hull_meV_per_atom": 13, "magnetic_order": "none"}, "notes_on_the_results": {"notes": ["Charges from +4 to −2 were calculated, in a supercell of 54 atoms whose images lie 11.8 Å apart. There, at one mean-value k-point, away from Γ, VASP relaxed 32 defect structures with PBEsol, and then, with r²SCAN, the best at each charge that the defect held. A relaxation stops, often at its first step in the second functional, once it is predicted to gain under 4 meV more in the first or 8 meV in the second, and that gain is counted. One that runs out of steps may have up to 50 meV left. The size correction (after Kumagai and Oba) uses a static permittivity of 13.0.", "Aligned by the mean electrostatic potential, HSE06's valence-band top lies 0.20 eV below r²SCAN's, and its conduction-band bottom 0.13 eV above r²SCAN's, whose gap is 0.78 eV with the supercell's settings. Unless it is said below, a deep level stays put while those edges move, so its depth changes by that edge's shift.", "The level (+2/0) takes more than one electron at once (negative U), and there the charge +1 lies 0.14 eV higher. No negative state was found to be stable in the gap (though the crossing (0/−1) lies only 0.27 eV inside the conduction band).", "At a charge of +2, it has 4 Si at 2.50 to 2.54 Å and 6 Ge at 2.85 Å. At a charge of 0, it has 3 Ge at 2.42 to 2.62 Å and 4 Si at 2.53 to 2.91 Å, and one Si atom has moved 1.5 Å away from it.", "At a charge of −2 it or the atoms near it can rearrange, but the best such structure that was found misses being stable by 0.61 eV where it comes nearest: it has 3 Si at 2.26 to 2.49 Å and 2 Ge at 2.64 to 2.73 Å, and one Ge atom has moved 1.5 Å away from it.", "These energies put the crystal 13 meV per atom above its competing phases of other formulas, which is within the functional's error, so it is taken as level with them, which narrows the chemical potentials' range or fixes them.", "At a charge of +1 the defect can capture a hole from the valence-band top, which frees 0.55 eV. The atoms then move, by 1.4 amu^½ Å in mass-weighted distance, and give 0.10 eV to phonons, so the emission peaks at 0.45 eV. Of that relaxation, 0.03 eV is the correction for the cell's size, mostly for the ions' polarisation beyond it. The motion and its forces are only those within the cell. They relax too little within the cell for the phonons' energy to be told from noise, but by a classical estimate the band is 0.17 eV wide at half its height at 300 K. As it came, that energy is 36 meV, for a Huang–Rhys factor of 2.9, which is only for information. The two states' parabolas cross 0.48 eV up, which is the classical barrier to capture without light. Any error in HSE06's gap passes into these energies. This capture is at the level (+2/+1), 0.55 eV above the valence-band top and 0.55 eV below the conduction-band bottom. That isn't among the levels above, since the state at a charge of +1 misses being stable by 0.14 eV where it comes nearest. In that state, with one unpaired electron and 31% of the atoms' spin on one Ge, it has 4 Si at 2.48 Å and 6 Ge at 2.81 to 2.89 Å. With so little relaxation the barrier can't be told from noise either. In our tests in GaN, this method's emission peaks were 0.15 to 0.9 eV too low.", "At a charge of −1, where it isn't stable, the last carriers may be the band's own, which only so small a cell holds near the defect. Each charge's spin was chosen at a k-point that splits degenerate levels, and in PBEsol unless another came close there, so a higher one may be the true one. Only the nearest neighbours are listed, so longer bonds may be left out.", "Another form of this crystal is 5 meV per atom lower, so this one may be unstable to a distortion that this supercell can't hold.", "The remaining notes are on the crystal's structure and ground state.", "At its size, the gap in r²SCAN is typically 20 to 40% too narrow, by our tests, and can be under half the real one."]}, "run_times": {"this_property": ["Our DFT code, r²SCAN single point (2 atoms, 6×6×6 k-mesh): 2 s on 4 vCPUs (AMD EPYC 9R05).", "Our DFT code, HSE06 single point with band energies (2 atoms, 7×7×7 k-mesh, bands at 2 k-points): 6 s on 16 vCPUs (AMD EPYC).", "Our DFT code, r²SCAN single point with band energies (2 atoms, 432 k-points, bands at 4 k-points): 3 s on 4 vCPUs (Intel Xeon 6975P-C).", "Our DFT code, r²SCAN DFPT Γ-point phonons, permittivity and Born charges with their ground state (2 atoms, 7×7×7 k-mesh, 10×10×10 k-mesh for the density and further k-points of its own for the field's response): 12 s on 4 vCPUs (Intel Xeon 6975P-C).", "pydefect, finite-size charge corrections, 31 runs: 2 to 4 s each on 4 vCPUs, summing to 78 s.", "Its runs, timed or not, include those on the perfect crystal, and any on an element, but not those behind its hull of competing phases."]}}